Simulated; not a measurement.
{"formula": "Sr4La2MgRu2O12", "space_group": "P4/nmm", "property": "magnetic ground state among collinear orders", "method": {"name": "r²SCAN", "program": "dft", "known_error": "On oxides and halides that come out as metals without a U in our tests, it told rightly whether a magnet has a net moment or is an antiferromagnet in 25 of 44, and gave moments to 32 of 38 that have no magnetic order. Its competing phases and elements may have used any of our builds. Put on one zero, their energies agreed within 0.13 meV per atom in nine of ten, but about one magnetic run in fifty ended in another state."}, "notes": ["The moments are spins alone, and a site's is that within a sphere whose radius is about 0.4 of its atom's shortest bond. That holds only a third to three quarters of a 4d or 5d ion's spin.", "A label such as Ru2 counts that element's sites, in the structure's order.", "Without a U, r²SCAN can turn an insulating oxide or halide with moments into a metal.", "r²SCAN can give a metal moments that are too large, or that the real one lacks, and can choose the wrong order."], "caution": "Some of these results are doubtful; see the notes after them.", "values": {"magnetic_order": "ferromagnetic", "kind_of_order_is_decided_in_this_method": false, "net_moment_μB_per_formula_unit": 4.0, "magnetisation_T": 0.16, "site_moments_μB": {"Ru2": 1.09, "Ru1": 1.09, "O5": 0.04, "O6": 0.04, "O2": 0.03, "O1": 0.03, "O7": 0.2, "O8": 0.21}, "spin_polarisation_at_fermi_level_percent": -99, "whole_band_gap_of_the_insulating_spin_eV": 0.24, "list_of_orders": [{"order": "parallel spins", "energy_meV_per_magnetic_atom": 0}, {"order": "spins opposed in none of the Ru2–Ru2 pairs at 3.89 Å, none of the Ru1–Ru1 pairs at 3.89 Å, none of the Ru2–Ru2 pairs at 6.92 Å, none of the Ru1–Ru2 pairs at 6.92 Å and all of the Ru1–Ru1 pairs at 19.10 Å", "energy_meV_per_magnetic_atom": 0.0}, {"order": "spins opposed in none of the Ru2–Ru2 pairs at 3.89 Å, none of the Ru1–Ru1 pairs at 3.89 Å, none of the Ru2–Ru2 pairs at 6.92 Å, half of the Ru1–Ru2 pairs at 6.92 Å and all of the Ru1–Ru1 pairs at 19.10 Å", "energy_meV_per_magnetic_atom": 0.4}, {"order": "spins opposed in all of the Ru2–Ru2 pairs at 3.89 Å, all of the Ru1–Ru1 pairs at 3.89 Å, half of the Ru2–Ru2 pairs at 6.92 Å, half of the Ru1–Ru2 pairs at 6.92 Å and half of the Ru1–Ru1 pairs at 19.10 Å (0.7 μB on Ru)", "energy_meV_per_magnetic_atom": 126}]}, "structure": {"origin_choice": 2, "cell": {"a": 3.887, "c": 37.934}, "sites": [["Sr", "2c", 0.25, 0.25, 0.0348], ["Sr", "2c", 0.25, 0.25, 0.1326], ["Sr", "2c", 0.25, 0.25, 0.7012], ["Sr", "2c", 0.25, 0.25, 0.798], ["La", "2c", 0.25, 0.25, 0.3717], ["La", "2c", 0.25, 0.25, 0.4626], ["Mg", "2c", 0.25, 0.25, 0.5832], ["Ru", "2c", 0.25, 0.25, 0.251], ["Ru", "2c", 0.25, 0.25, 0.9164], ["O", "2c", 0.25, 0.25, 0.1969], ["O", "2c", 0.25, 0.25, 0.3057], ["O", "2c", 0.25, 0.25, 0.524], ["O", "2c", 0.25, 0.25, 0.6395], ["O", "2c", 0.25, 0.25, 0.8623], ["O", "2c", 0.25, 0.25, 0.9705], ["O", "4f", 0.75, 0.25, 0.0836], ["O", "4f", 0.75, 0.25, 0.2505], ["O", "4f", 0.75, 0.25, 0.4172]], "relaxed_in": "r²SCAN", "starting_structure": "a calculated one from the Materials Project"}, "ground_state": {"method": "r²SCAN", "program": "dft", "energy_above_hull_meV_per_atom": 35}, "notes_on_the_results": {"notes": ["By their coarse meshes of k-points, the list's energies can be several meV off.", "The polarisation is averaged over about 0.1 eV, and is negative since it favours the minority spin.", "The crystal's relaxation began in space group C2/m with 42 atoms in the primitive cell, and ended within 0.03 Å of the higher symmetry of space group P4/nmm.", "The magnetic order is undecided, since the lowest states are too close to rank with confidence. One of them has opposed spins and no net moment, and the values are for another. The pairs that O bridges at over 140° are Ru–O–Ru at 3.89 Å (179 to 180°).", "This is the lowest state found from 13 collinear starts. The list's distances and energies, per Ru, are from rougher runs with fewer k-points, on the structure relaxed from parallel spins. With the two compared states relaxed and with the full k-points, the best other state lies within 0.1 meV per Ru of it. The list leaves out further states, from +0.5 up.", "It is a half-metal, with its gap in the majority spin.", "The ground state leaves out spin–orbit coupling, which is strong on Ru, and can change or remove the moments, and with them the order and any gap."]}}